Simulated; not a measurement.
{"formula": "LaP2", "space_group": "P2_1/c", "property": "spin–orbit splittings at the band edges", "method": {"name": "r²SCAN with spin–orbit coupling", "program": "dft", "known_error": "In our tests on 11 semiconductors with no atom heavier than tellurium, r²SCAN's split-off energies were typically 5% under the measured ones (in Carrier and Wei, arXiv:cond-mat/0403409), while its gaps are usually too narrow, and its spin splittings have had only one test against measurement (Sakano et al., arXiv:1205.3005)."}, "notes": ["The bands, and so the gap, were made self-consistent with spin–orbit coupling, with no atom moved.", "The crystal has an inversion, which with time reversal keeps every level twofold, so no band's spins are split.", "Coordinates of k are in the reciprocal axes of the conventional cell."], "caution": "The crystal's structure or ground state is in some doubt; see the notes after the results.", "structure": {"cell": {"a": 4.158, "b": 6.688, "c": 10.311, "beta": 105.61}, "sites": [["La", "4e", 0.0815, 0.1833, 0.3596], ["P", "4e", 0.312, 0.6206, 0.4542], ["P", "4e", 0.4689, 0.1661, 0.6623]], "relaxed_in": "r²SCAN", "starting_structure": "a calculated one from the Alexandria database"}, "values": {"r²SCAN_gap_without_the_coupling_eV": 0.13, "r²SCAN_gap_with_the_coupling_eV": 0.13, "valence_top_at": "zone-boundary point k = (0.5, 0, 0)", "conduction_bottom_at": "zone-boundary point k = (0, 0.5, 0.5)", "valence_spin_splitting_meV": 0, "valence_spin_splitting_coefficient_α_eV_Å": 0, "conduction_spin_splitting_meV": 0, "conduction_spin_splitting_coefficient_α_eV_Å": 0}, "ground_state": {"method": "r²SCAN", "program": "dft", "energy_above_hull_meV_per_atom": 11, "magnetic_order": "none"}, "notes_on_the_results": {"notes": ["Without the coupling, neither edge is a threefold level that lies clear of the other bands, so no split-off energy is given.", "The remaining notes are on the crystal's structure and ground state.", "The crystal lies 11 meV per atom above another structure of this formula, a measured one (COD 1540873) in space group Cc.", "In r²SCAN, a gap as narrow as this crystal's is often half the real one, or less."]}, "run_times": {"this_property": ["r²SCAN+SOC single point with band energies (12 atoms, 60 k-points, with a search for the band edges over many further k-points): 21 s on 16 vCPUs (AMD EPYC)."]}}